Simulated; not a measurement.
{"guest": "Ni", "face": "Ta(110)", "about": "Ni in place of Ta, from the face inwards. That bears on whether it gathers at the face of a growing film of Ta, or is buried in it.", "method": "Plane-wave PAW DFT in VASP 6.6.1, with its usual datasets at 450 eV. rev-vdW-DF2 made the structures, from the proposals of the learned potential PET-MAD. RPBE, BEEF-vdW and r²SCAN+rVV10 are single points on those, with all lengths scaled to each one's own lattice. The face is an ideal one, in a small cell with no other defect, and energies are electronic unless they say otherwise. The slab is Ta48, 11.6 Å thick with its lowest 16 atoms held, in a cell of 0.62 nm² by 25.2 Å. Its k-mesh is 3×3 for structures and 4×4 shifted for energies, which are extrapolated from a Gaussian smearing of 0.2 eV, and have a dipole correction. The slab's runs have no spin, and each state was tested for a magnet from one start in rev-vdW-DF2. Against rev-vdW-DF2's, lengths are +1.2% in RPBE, +0.7% in BEEF-vdW, +0.1% in r²SCAN+rVV10. The guest is counted from ferromagnetic solid Ni, and the atom that it replaces from solid Ta.", "search": "One Ta atom was replaced in each of 3 of its planes. At each site, PET-MAD relaxed 32 starts up to 1.5 Å off the site, and DFT the lowest one or two that stayed within 2.4 Å of it and left the other atoms on theirs. Any structure in which whole planes of the film had slid was set aside, even if lower, since these values are for the unfaulted film. The guest may be lower between the atoms, on top of the face, or where a neighbour has filled the site, none of which is sought here, and nor is any barrier.", "known_errors": ["Our check against measurements, mostly quoted ones, had only lone atoms in pure metals, with no halogen and only two on a lattice site. It added the interstitials' zero-point energies. For the deepest H's energy against the enthalpy of solution in the bulk, in 14 cases (H), rev-vdW-DF2 was off by a mean 0.11 eV (24% of their mean size), and by 21% in the changes between them, which met our mark. The first figure is 42% in RPBE, 52% in BEEF-vdW and 23% in r²SCAN+rVV10. For the face's state against the deepest, beside the enthalpy of segregation, in 15 cases (C, S, Si and H), rev-vdW-DF2 was off by a mean 0.29 eV (23% of their mean size), and by 56% in the changes between them, which missed our mark. The first figure is 25% in RPBE, 25% in BEEF-vdW and 30% in r²SCAN+rVV10. Those on a lattice site were off by 0.70 eV (50%) and 0.75 eV (79%), against measurements that we had marked beforehand as weak.", "In random samples, the differences between a case's states and tops moved by a mean 0.01 eV (1% of their mean size) and at most 0.10 eV, in 174 cases, with two more k-points each way in rev-vdW-DF2. Lone atoms' formation energies then moved by a mean 0.01 eV (1% of their mean size) and at most 0.14 eV, in 171 cases. The Bader charges' grid wasn't tested.", "Our DFT code, a second code with its own datasets, differed on the energies between states and tops by a mean 0.02 eV (1% of their mean size) and at most 0.14 eV, in 122 cases, and in r²SCAN+rVV10 by a mean 0.02 eV (1% of their mean size) and at most 0.15 eV, in 122 cases. It didn't repeat the formation energies.", "On lattice sites, a larger slab moved those differences in rev-vdW-DF2 by a mean 0.11 eV (13% of their mean size) and at most 0.53 eV, in 18 cases, and the formation energies by a mean 0.09 eV (5% of their mean size) and at most 0.59 eV, in 20 cases.", "Between the atoms, a larger slab moved those differences in rev-vdW-DF2 by a mean 0.08 eV (4% of their mean size) and at most 0.37 eV, in 9 cases, and the formation energies by a mean 0.05 eV (4% of their mean size) and at most 0.20 eV, in 9 cases.", "With three times the starts, on the same potential, 1 of 119 states and 1 of 15 tops were new or over 0.05 eV lower."], "sites": [{"site_under_the_outermost_atoms_Å": 0.0, "the_guest_lies": "in the site", "formation_energy_eV": {"rev-vdW-DF2": -0.41, "RPBE": -0.46, "BEEF-vdW": -0.46, "r²SCAN+rVV10": -0.3, "range": "0.16 eV, 39% of their mean size", "signs": "agree"}, "energy_over_that_at_4.6_Å_eV": {"rev-vdW-DF2": -0.37, "RPBE": -0.44, "BEEF-vdW": -0.5, "r²SCAN+rVV10": -0.41, "range": "0.13 eV, 30% of their mean size", "signs": "agree"}, "in_rev-vdW-DF2": {"move_off_the_site_Å": 0.26, "height_over_the_clean_face's_outermost_atoms_Å": -0.26, "nearest_neighbours_Å": {"Ta": [2.56, 2.56, 2.84, 2.84, 2.84, 2.84, 3.1, 3.1]}, "bader_charge_e": -0.77, "largest_move_of_a_film_atom_Å": 0.06, "it_and_its_neighbours_Å": "Ni 0.00 0.00 -0.26; Ta 1.35 -0.96 -2.21; Ta -1.35 0.95 -2.21; Ta 2.66 0.95 -0.05; Ta 0.00 2.83 -0.05; Ta 0.00 -2.83 -0.05; Ta -2.67 -0.95 -0.05; Ta 1.37 1.93 -2.25; Ta -1.37 -1.94 -2.25"}}, {"site_under_the_outermost_atoms_Å": 2.2, "the_guest_lies": "in the site", "formation_energy_eV": {"rev-vdW-DF2": 0.31, "RPBE": 0.31, "BEEF-vdW": 0.35, "r²SCAN+rVV10": 0.45, "range": "0.14 eV, 39% of their mean size", "signs": "agree"}, "energy_over_that_at_4.6_Å_eV": {"rev-vdW-DF2": 0.35, "RPBE": 0.32, "BEEF-vdW": 0.32, "r²SCAN+rVV10": 0.34, "range": "0.03 eV, 9% of their mean size", "signs": "agree"}, "in_rev-vdW-DF2": {"move_off_the_site_Å": 0.12, "height_over_the_clean_face's_outermost_atoms_Å": -2.36, "nearest_neighbours_Å": {"Ta": [2.71, 2.71, 2.75, 2.75, 2.81, 2.81, 2.81, 2.81, 3.25, 3.25]}, "bader_charge_e": -0.75, "largest_move_of_a_film_atom_Å": 0.17, "it_and_its_neighbours_Å": "Ni 0.00 0.00 -2.36; Ta 1.29 -0.91 -0.16; Ta -1.29 0.91 -0.16; Ta 1.33 -0.94 -4.58; Ta -1.33 0.94 -4.58; Ta 2.65 0.93 -2.27; Ta 0.00 -2.81 -2.27; Ta -0.01 2.81 -2.27; Ta -2.65 -0.93 -2.27; Ta -1.35 -1.91 -4.61; Ta 1.35 1.91 -4.61"}}, {"site_under_the_outermost_atoms_Å": 4.6, "the_guest_lies": "in the site", "formation_energy_eV": {"rev-vdW-DF2": -0.04, "RPBE": -0.02, "BEEF-vdW": 0.03, "r²SCAN+rVV10": 0.11, "range": "0.15 eV, of values near zero", "signs": "differ"}, "in_rev-vdW-DF2": {"move_off_the_site_Å": 0.03, "height_over_the_clean_face's_outermost_atoms_Å": -4.61, "nearest_neighbours_Å": {"Ta": [2.8, 2.8, 2.82, 2.82, 2.82, 2.82, 2.82, 2.82, 3.28, 3.28, 3.31, 3.31, 3.33, 3.33]}, "bader_charge_e": -0.8, "largest_move_of_a_film_atom_Å": 0.09, "it_and_its_neighbours_Å": "Ni 0.00 0.00 -4.61; Ta 1.33 -0.94 -2.33; Ta -1.33 0.94 -2.33; Ta 1.33 -0.94 -6.91; Ta -1.33 0.94 -6.91; Ta 2.66 0.93 -4.62; Ta -0.01 2.82 -4.62; Ta 0.01 -2.82 -4.62; Ta -2.67 -0.93 -4.62; Ta 1.35 1.91 -2.31; Ta -1.35 -1.91 -2.31; Ta -1.35 -1.91 -6.95; Ta 1.35 1.91 -6.95; Ta 2.72 -1.92 -4.62; Ta -2.72 1.92 -4.62"}}], "run_times": ["rev-vdW-DF2 single points on a crystal at several volumes in VASP, 2 runs (1 atoms): 356 to 398 s each on 16 vCPUs (AMD EPYC).", "RPBE single points on a crystal at several volumes in VASP, 2 runs (1 atoms): 25 to 41 s each on 16 vCPUs (AMD EPYC).", "BEEF-vdW single points on a crystal at several volumes in VASP, 2 runs (1 atoms): 380 to 386 s each on 16 vCPUs (AMD EPYC).", "r²SCAN+rVV10 single points on a crystal at several volumes in VASP, 2 runs (1 atoms): 97 to 106 s each on 16 vCPUs (AMD EPYC).", "a search with the learned potential PET-MAD, 4 runs (48 atoms): 24 to 53 s each on 16 vCPUs (AMD EPYC, Intel Xeon).", "rev-vdW-DF2 relaxation of a slab in VASP, with the learned potential PET-MAD choosing the steps, 5 runs (48 atoms): 746 to 1,099 s each on 16 vCPUs (AMD EPYC, Intel Xeon).", "rev-vdW-DF2 single point on a slab in VASP, with Bader's charges by critic2, 4 runs (48 atoms): 416 to 560 s each on 16 vCPUs (AMD EPYC, Intel Xeon).", "RPBE, BEEF-vdW and r²SCAN+rVV10 single points on a slab in VASP, 4 runs (48 atoms): 2,018 to 2,721 s each on 16 vCPUs (AMD EPYC).", "rev-vdW-DF2 test for spin in VASP, 4 runs (48 atoms): 1,242 to 10,217 s each on 16 vCPUs (AMD EPYC, Intel Xeon)."]}